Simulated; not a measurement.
{"formula": "LaY5Sb6", "space_group": "C2/m", "property": "surface energy and work function", "of": {"face": "(1 0 -1)", "termination": "LaY5Sb6, with LaY5Sb6 at 3.12 Å beneath it as cut"}, "method": {"name": "r²SCAN+rVV10 on a slab", "program": "dft", "known_error": "In our r²SCAN tests, work functions were 0.2 eV too low on average and up to 0.7 (37 faces of 16 crystals), and five elements' mean surface energies within 21% of measurement; compounds' are untested."}, "notes": ["The surface stress is rough: in our test on one face of a metal, it went from 0.8 to 1.9 N/m with the mesh and the thickness.", "The cut breaks 8.6 Y–Sb (3.06 to 3.13 Å) and 1.7 La–Sb (3.18 Å) bonds per nm², for the two new faces together.", "The slab is bare and stoichiometric. A learned potential (PET-OMat) chose its cut and starting positions, from which r²SCAN+rVV10 relaxed it. A reconstruction may have been missed, and no other thickness was tried.", "The values leave out spin–orbit coupling."], "values": {"surface_energy_J_per_m2": 0.72, "work_function_eV": 4.06, "tensile_surface_stress_averaged_over_directions_N_per_m": 1.1, "outer_atoms_move_out_from_slab_middle_A": {"Sb": 0.1, "Y": -0.15, "La": 0.03}}, "structure": {"cell": {"a": 7.647, "b": 13.242, "c": 7.649, "beta": 109.48}, "sites": [["La", "2a", 0, 0, 0], ["Y", "2d", 0, 0.5, 0.5], ["Y", "4g", 0, 0.3326, 0], ["Y", "4h", 0, 0.164, 0.5], ["Sb", "4i", 0.2566, 0, 0.7472], ["Sb", "8j", 0.2444, 0.3297, 0.7447]], "relaxed_in": "r²SCAN+rVV10", "starting_structure": "a calculated one from the Alexandria database", "slab": {"atoms": 48, "thickness_A": 12.5, "surface_cell": {"a": 8.83, "b": 13.24, "gamma": 90.0}}}, "ground_state": {"method": "r²SCAN+rVV10", "program": "dft", "energy_above_hull_meV_per_atom": 8, "magnetic_order": "none"}, "run_times": {"this_property": ["The learned potential PET-OMat, first guess at the structure, which DFT may not use (12 atoms): 6 s on 4 vCPUs (Intel Xeon).", "The learned potential PET-OMat, screening and relaxations of candidate slabs, 3 runs (at most 112 atoms): from 22 s (1 face) to 2.2 min (17 faces) on 16 vCPUs, summing to 3.2 min.", "r²SCAN+rVV10 relaxation in a fixed cell, 4 runs (cell with vacuum, 4 steps): from 20 s (24 atoms, 25 k-points) to 63 s (48 atoms, 15 k-points) on 16 vCPUs, summing to 3.0 min.", "r²SCAN+rVV10 single point, 7 runs: from 30 s (12 atoms, 630 k-points) to 2.0 min (48 atoms, 30 k-points, cell with vacuum) on 16 vCPUs, summing to 11 min.", "Together these used 4.6 vCPU-hours.", "These runs were for 4 cuts of its faces together."]}}